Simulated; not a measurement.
{"formula": "Ba4Ag2Ga", "space_group": "R-3m", "property": "Bader charges", "method": {"name": "r²SCAN, with Bader's analysis of the density", "program": "our DFT code", "known_error": "In our tests on over 100 crystals, our DFT code's and VASP's mean charges of an element differed by 0.01 e in the median, and by about 0.3 e at most, in perchlorates, where our DFT code's match a calculation with all the electrons."}, "notes": ["A Bader charge is not an oxidation state: in a salt it's usually smaller, and in an alloy it also counts how the atoms share the space.", "Our own script averages the atoms' charges, and gives any maximum of the density on a bond between two like atoms of a non-metal or metalloid to those atoms.", "Electrons between the atoms, as in an electride, count as an atom's unless the density has a maximum there."], "caution": "The crystal's structure or ground state is in some doubt; see the notes after the results.", "structure": {"cell": {"a": 5.793, "c": 28.12}, "sites": [["Ba", "6c", 0, 0, 0.1217], ["Ba", "6c", 0, 0, 0.3719], ["Ag", "6c", 0, 0, 0.2493], ["Ga", "3a", 0, 0, 0]], "relaxed_in": "r²SCAN", "starting_structure": "a calculated one from the Alexandria database"}, "values": {"mean_charges_e": {"Ba": 1.05, "Ag": -1.39, "Ga": -1.43}, "mean_basin_volumes_Å3": {"Ba": 34.7, "Ag": 47.2, "Ga": 39.2}}, "ground_state": {"method": "r²SCAN", "program": "our DFT code", "energy_above_hull_meV_per_atom": 40, "magnetic_order": "ferromagnetic", "kind_of_order_is_decided_in_this_method": false}, "notes_on_the_results": {"notes": ["The remaining notes are on the crystal's structure and ground state.", "DFT often gives a metal weak moments that the real one lacks, so this one's may not be real."]}, "run_times": {"this_property": ["Our DFT code, r²SCAN single point with Bader charges (7 atoms, 392 k-points, spin-polarised): 26 s on 16 vCPUs (AMD EPYC)."]}}